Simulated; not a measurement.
{"formula": "Tb5V2O12", "space_group": "P-1", "property": "band gap", "method": {"name": "HSE06, without phonons or spin–orbit coupling", "program": "our DFT code", "known_error": "In our tests on seven magnetic oxides of Ti or V, HSE06's gap was 0.9 to 2.2 eV wider than the measured one."}, "notes": ["Whether the gap is direct is judged in the zone of the magnetic cell, which is twice as large as the crystal's primitive cell and folds its bands.", "Real 4f levels can lie within the gap, and absorb light below it.", "HSE06 can hold up moments and open a false gap in a compound that is really a metal, as many with one d electron or a mixed valence are.", "The remaining notes are on the crystal's structure and ground state.", "Tb is calculated as trivalent, with its 4f electrons held in the core, so their moment and levels are left out. Its PAW file is pslibrary's, regenerated with an added f projector that was set by agreement with VASP.", "r²SCAN+U can choose the wrong magnetic order, or give one to a crystal that really has none.", "A U can give moments to a compound with one d electron that really has none, as it does the metal SrVO₃, and VO₂, whose ions really pair."], "caution": "The crystal's structure or ground state is in some doubt; see the notes after the results.", "values": {"band_gap_eV": 1.73, "gap_type": "direct", "least_direct_gap_eV": 1.73, "sizes_of_the_largest_moments_within_atomic_spheres_μB": {"V": 0.4}}, "structure": {"cell": {"a": 5.781, "b": 6.727, "c": 7.304, "alpha": 105.62, "beta": 90.28, "gamma": 115.29}, "sites": [["Tb", "1a", 0, 0, 0], ["Tb", "2i", 0.3069, 0.6183, 0.6685], ["Tb", "2i", 0.3084, 0.6131, 0.1419], ["V", "2i", 0.2327, 0.0003, 0.4771], ["O", "2i", 0.0036, 0.0022, 0.684], ["O", "2i", 0.0948, 0.6904, 0.9212], ["O", "2i", 0.102, 0.6868, 0.4254], ["O", "2i", 0.4049, 0.3073, 0.0764], ["O", "2i", 0.4149, 0.3147, 0.5799], ["O", "2i", 0.4846, 0.0004, 0.319]], "relaxed_in": "r²SCAN+U (U = 1 eV on V)", "starting_structure": "a calculated one from the Alexandria database"}, "ground_state": {"method": "r²SCAN+U", "program": "our DFT code", "energy_above_hull_meV_per_atom": 9, "band_gap_eV": 1.02, "magnetic_order_without_4f_moments": "antiferromagnetic"}, "notes_on_the_results": {"notes": ["The remaining notes are on the crystal's structure and ground state.", "The crystal's relaxation began in space group C2/m with 19 atoms in the primitive cell, and didn't keep that symmetry.", "Tb's filled 4f level can really lie above the anions' bands, and narrow the gap greatly. Tb₂O₃'s measured optical gap is 3.8 eV (quoted by Gillen et al., arXiv:1208.0503), while in our test HSE06 gave 5.1 with Tb's 4f shell frozen.", "The pattern of the opposed spins is in doubt, since the order that was lowest in rougher runs seems to lack a change of structure by which the ground state gained."]}, "run_times": {"this_property": ["Our DFT code, HSE06 single point with band energies (38 atoms, 18 k-points, bands at 8 k-points, spin-polarised): 44 min on 16 vCPUs (Intel Xeon)."]}}